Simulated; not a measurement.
{"formula": "SrGa2Sb2O7", "space_group": "R32", "property": "refractive index and optical absorption", "method": {"name": "r²SCAN by independent particles, moved to HSE06's gap, without excitons, local fields, phonons or spin–orbit coupling", "program": "dft", "known_error": "In our tests on 54 crystals with direct gaps over 1.2 eV, it missed the refractive index measured below the gap by 3% on average, while Abbe numbers were about a quarter too high, and absorption near the edge was often only half the measured."}, "notes": ["Local fields, which are strong in a molecule or a molecular ion, would lower the index most along its bonds, and can halve the birefringence. If p, d or f levels of Sb form a band edge, spin–orbit coupling mixes them, which can shrink the spread between polarisations.", "Coordinates of k are in the reciprocal axes of the conventional cell.", "The remaining notes are on the crystal's structure and ground state.", "The gap in r²SCAN is typically 20 to 30% too narrow, by our tests."], "values": {"refractive_index_at_long_wavelengths": 1.86, "electronic_permittivity": 3.44, "refractive_index_at_589_nm": 1.9, "refractive_index_at_589_nm_by_polarisation": {"across c": 1.94, "along c": 1.83}, "birefringence_at_long_wavelengths": 0.095, "birefringence_at_589_nm": 0.112, "abbe_number": 25, "onset_of_direct_absorption_at_1_per_μm_eV": 4.59, "onset_above_band_gap_eV": 0.27, "onset_of_direct_absorption_at_10_per_μm_eV": 4.6, "direct_absorption_at_589_nm_per_μm": 0, "efficiency_of_an_ideal_solar_cell_0.5_μm_thick_by_direct_absorption_percent": 0.0}, "structure": {"cell": {"a": 5.422, "c": 23.914}, "sites": [["Sr", "3a", 0, 0, 0], ["Ga", "6c", 0, 0, 0.4249], ["Sb", "6c", 0, 0, 0.2232], ["O", "3b", 0, 0, 0.5], ["O", "18f", 0.0102, 0.6267, 0.9343]], "relaxed_in": "r²SCAN", "starting_structure": "a calculated one, made by putting other elements into a structure from the Materials Project or the Crystallography Open Database and relaxing it with the learned potential PET-OMat"}, "ground_state": {"method": "r²SCAN", "program": "dft", "energy_above_hull_meV_per_atom": 32, "magnetic_order": "none"}, "notes_on_the_results": {"notes": ["Every transition is moved up by 0.80 eV, which makes the least direct gap 4.59 eV, as in HSE06. The band gap in HSE06 is 4.33 eV, and without phonons nothing is absorbed between the two.", "The transition across r²SCAN's least direct gap, at a point near k = (0.3, 0.37, 0.4), is allowed: its Kane energy 2|p|²/m is 1.15 eV, as a mean over polarisations (1.7 across c and 0.00 along c). Another strong transition lies only 0.06 eV higher, and isn't counted.", "Some polarisation reaches 1 per μm at 4.59 eV, and at 4.77 eV all of them do, a spread of 0.18 eV. By axis, it is first reached at 4.59 eV across c and 4.77 eV along c.", "Up to 12 eV, the mean ε₂, smoothed, has 5 peaks, of which the lowest in energy and the most prominent are 2.9 at 5.3 eV, 3.3 at 6.3 eV, 3.0 at 7.2 eV and 2.7 at 11.3 eV.", "The onsets share the error of HSE06's gap. In our tests on crystals other than halides to which it gave 4 to 6 eV, HSE06 missed 14 measured band gaps by 0.4 eV on average, nearly always too narrow, and 28 edges of absorption by as much, either way."]}, "run_times": {"this_property": ["HSE06 single point with band energies (12 atoms, 36 k-points, bands at 2 k-points): 23 s on 16 vCPUs (AMD EPYC).", "r²SCAN single point with independent-particle optics, 2 runs (12 atoms, 108 k-points): 15 s (1 k-point for the optics, 28 empty bands) and 7.5 min (47 empty bands) on 4 vCPUs (AMD EPYC).", "Together these used 37 vCPU-minutes."]}}